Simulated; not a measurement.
{"fragment": "Co(CH2CCH2)(CO)3", "formula": "CoC6H4O3", "face": "Co(0001)", "about": "Part of a network of reactions for the thermal atomic layer deposition of Co on itself. The slab was cut from the crystal at rev-vdW-DF2's lattice (a = 2.478, c = 4.003 Å), and is 6.0 Å thick, with its lowest 50% of atoms held. It's a magnet in rev-vdW-DF2, with up to 1.7 μB on an atom, and the learned potentials that proposed its structures take no spin. In rev-vdW-DF2's tests of this slab with Cl, CO and an adatom, a finer k-mesh than the energies' moved an energy of adsorption by up to 0.02 eV (1.2%), a wider cell (where the site was the same) by 0.01 eV (0.7%), and more held layers by 0.02 eV (0.9%), where the percentages are of those energies' mean size. r²SCAN+rVV10 makes the clean slab a stronger magnet than rev-vdW-DF2 does (1.80 μB an atom against 1.67), and can stand apart on it: counted from CH₄ and H₂, it puts a C atom 0.67 eV higher, against at most 0.13 on the pure metals without spin.", "method": "Plane-wave PAW DFT. rev-vdW-DF2 made the structures and vibrations, from starts that learned potentials proposed, and r²SCAN+rVV10, optB88-vdW and RPBE are single points on those structures. optB88-vdW is close kin to rev-vdW-DF2, so their agreement shows little, and RPBE has no dispersion, so it binds large fragments too weakly. A star marks what is adsorbed. Each fragment is alone in its cell on a clean face, where a film that grows is crowded and rough. Energies are electronic, with no zero-point energy unless they say so. The slab is Co100, with its lowest 50 atoms held, in a cell of 1.33 nm² by 25 Å, with a dipole correction. Its k-mesh is 2×2 shifted for structures and 2×2 shifted for energies, which are extrapolated from a Gaussian smearing of 0.2 eV. Each energy had a search for lower electronic states. rev-vdW-DF2's also tested for a magnet, and the other methods have spin only where it found one. Free molecules and solids were relaxed in rev-vdW-DF2 too, in cells and meshes of their own, and each method has one cutoff for them and the slab. Atoms count as bonded within 1.22 times the sum of their covalent radii plus 0.1 Å, and hollows of different stacking aren't told apart. Wavenumbers are with the slab held still, so by the reduced mass the stretch of a bond to one of its atoms is too low, by up to about half where that atom is much the lighter.", "search": "The learned potential PET-MAD relaxed 112 starts, which were made by docking it at random sites. It then tried 96 changes to the lowest. Another learned potential relaxed 144 more starts. DFT relaxed 4 of the proposed structures.", "known_errors": ["Against 9 binding energies of H, O and small molecules on Ru, Rh and Ir, derived from measurements, the mean absolute error was 0.33 eV (29% of the mean size) in rev-vdW-DF2, 0.49 (43%) in r²SCAN+rVV10, 0.33 (29%) in optB88-vdW and 0.29 (25%) in RPBE. In rev-vdW-DF2, all of them were too strong. RPBE's error is mostly that of NH₃ and two alkanes, which it binds too weakly or not at all. In rev-vdW-DF2, 7 differences between them of over 0.2 eV (0.61 on average) were 25% off, and 100% had the right sign. So rev-vdW-DF2 missed our pass mark (0.2 eV and 25%, with differences under 50% off and 85% right in sign). Trends between faces are barely tested. No measured case had a halogen, a precursor or a large ligand, or was on Mo or a compound.", "In all 26 whole reactions that were checked against tabulated enthalpies (of metal halides, carbonyls and RuO₄), all four methods put the way from the gaseous precursor to the film too far uphill, by a mean 1.6 to 1.9 eV a molecule (47% to 57% of the mean size). Their spread doesn't show this error, and how it's shared among the steps is unknown.", "A random 75 early fragments were searched again, about three times as hard and from another seed. In rev-vdW-DF2 that found a state over 0.1 eV lower (3% of a mean formation energy) in 6 of them, by at most 0.8 eV. The larger ones among them had had about 50 to 65 starts on PET-MAD, where later ones have 112."], "first_starts_that_became_something_else_on_PET-MAD": {"Co(CH2CCH2)(CO)2* + CO*": 24, "Co(CH2CCH)(CO)3* + H*": 4, "Co(CH2CCH)(CO)* + 2 CO* + H*": 2, "Co(CH2CCH2)(CO)* + 2 CO*": 2, "others": 2}, "formation_energy_eV": {"reaction": "Co(solid) + 6 CH4(g) + 3 H2O(g) → Co(CH2CCH2)(CO)3* + 13 H2(g)", "rev-vdW-DF2": 6.64, "r²SCAN+rVV10": 8.1, "optB88-vdW": 6.63, "RPBE": 10.18, "range": "3.55 eV, 45% of their mean size (1.47 eV without RPBE)", "signs": "agree"}, "in_rev-vdW-DF2": {"bonded": "Co to 3 Co; C to 1 Co; C to 2 Co (×2); C to 3 Co (×3); O to 1 Co", "bonds_to_the_slab_Å": {"Co1–Co(s)": [2.39, 2.46, 2.51], "C2–Co(s)": [2.06], "C5–Co(s)": [2.1, 2.25], "C6–Co(s)": [2.11, 2.12], "C9–Co(s)": [1.83, 1.91, 2.37], "C11–Co(s)": [1.86, 1.93, 2.0], "C13–Co(s)": [1.96, 2.06, 2.11], "O14–Co(s)": [2.19]}, "own_bonds_Å": {"Co1–C5": 1.95, "C2–C5": 1.44, "C5–C6": 1.47, "Co1–O10": 2.09, "C9–O10": 1.23, "Co1–O12": 2.11, "C11–O12": 1.24, "Co1–C13": 1.85, "C13–O14": 1.23}, "bader_charge_e": -1.79, "bader_charges_e": {"Co1": 0.71, "C2": -0.16, "C5": -0.3, "C6": -0.29, "C9": 0.46, "O10": -1.09, "C11": 0.41, "O12": -1.07, "C13": 0.42, "O14": -1.06}, "work_function_eV": {"clean": 5.22, "with_it": 5.12}, "d_band_centre_of_the_bonded_atoms_when_clean_eV": -1.39, "moment_of_the_cell_μB": {"clean": 165.6, "with_it": 161.0}, "largest_move_of_a_slab_atom_Å": 0.17, "wavenumbers_cm-1": "78 110 128 167 178 197 201 222 245 275 282 296 318 326 334 343 357 377 385 391 398 417 452 487 515 677 702 869 897 959 995 1100 1216 1354 1421 1478 1506 1543 2580 2981 3006 3096", "poses_and_their_eV_above_it_on_the_structures_mesh": [["Co to 3 Co; C to 1 Co; C to 2 Co (×2); C to 3 Co (×3); O to 1 Co", 0.0], ["Co to 3 Co; C to 3 Co (×2); C to 1 Co (×3)", 0.14], ["Co to 3 Co; C to 3 Co (×2); C to 1 Co; C to 2 Co (×2); O to 1 Co (×2)", 0.18]], "structure_Å": "Co1 0.00 0.00 2.01; C2 2.43 1.65 2.13; H3 2.87 2.56 2.56; H4 2.92 0.74 2.48; C5 1.02 1.66 1.90; C6 0.33 2.96 1.79; H7 -0.58 3.13 2.38; H8 1.04 3.84 1.93; C9 1.85 -1.47 1.37; O10 1.62 -1.20 2.55; C11 -1.49 -1.90 1.32; O12 -1.10 -1.73 2.48; C13 -1.56 0.87 1.52; O14 -2.44 1.42 2.19; Co(s) -1.44 -0.44 0.07; Co(s) 1.07 -0.48 -0.06; Co(s) -0.17 1.69 0.17; Co(s) 2.33 1.69 0.07; Co(s) 1.02 3.88 0.02; Co(s) 2.30 -2.64 0.05; Co(s) 3.52 -0.50 0.02; Co(s) -2.68 -2.62 0.08; Co(s) -0.18 -2.65 0.01; Co(s) -2.73 1.70 0.04"}, "doubts": ["Some of these results are doubtful; see the notes after them."], "notes_on_the_results": {"doubts": ["It has a ligand that touches its Co only by another atom than the usual C, which is 2.45 Å away.", "It has a ligand that touches its Co only by another atom than the usual C, which is 2.51 Å away.", "It changes the cell's moment by -4.6 μB in rev-vdW-DF2, but by +0.6 in r²SCAN+rVV10, so their magnetic states may differ."]}, "run_times": ["a search for a fragment's poses with the learned potential PET-MAD (114 atoms): 1,516 s on 16 vCPUs (AMD EPYC).", "relaxations with a learned potential, and not DFT (114 atoms): 45 s on one shared H100.", "rev-vdW-DF2 relaxation of a slab, 5 runs (100 to 114 atoms): 225 to 1,504 s each on 16 vCPUs (AMD EPYC, Intel Xeon).", "rev-vdW-DF2 single point on a slab, with a search for lower electronic states, 3 runs (100 to 114 atoms): 458 to 685 s each on 16 vCPUs (AMD EPYC, Intel Xeon).", "r²SCAN+rVV10 single point on a slab, with a search for lower electronic states, 2 runs (100 to 114 atoms): 836 to 917 s each on 16 vCPUs (AMD EPYC, Intel Xeon).", "optB88-vdW single point on a slab, with a search for lower electronic states, 2 runs (100 to 114 atoms): 289 to 500 s each on 16 vCPUs (AMD EPYC, Intel Xeon).", "RPBE single point on a slab, with a search for lower electronic states, 2 runs (100 to 114 atoms): 297 to 555 s each on 16 vCPUs (AMD EPYC, Intel Xeon).", "rev-vdW-DF2 force constants of an adsorbate by finite differences in the DFT code, 3 runs (114 atoms): 1,371 to 3,100 s each on 16 vCPUs (AMD EPYC, Intel Xeon)."]}